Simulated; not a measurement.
{"formula": "ZnNbF6", "space_group": "P-1", "property": "band gap and magnetic moments under pressure", "method": {"name": "r²SCAN, from cells of slightly less and more volume with the shape and atoms relaxed, at 0 K", "program": "dft", "known_error": "In our tests of r²SCAN on nine mostly stiff crystals without moments, the gap's dE/d ln V was on average 1.0 eV from the measured one and its dE/dP 7 meV per GPa, though a soft crystal's error per GPa can be many times that, and those tests say nothing of a magnet's slopes."}, "notes": ["The remaining notes are on the crystal's structure and ground state.", "r²SCAN can choose the wrong magnetic order, or give one to a crystal that really has none."], "caution": "Some of these results are doubtful; see the notes after them.", "values": {"gap_slope_with_pressure_meV_per_GPa": -102, "gap_slope_with_log_volume_eV": 1.56, "least_direct_gap_slope_with_log_volume_eV": 0.5, "log_moment_slope_with_log_volume": 0.03, "hydrostatic_bulk_modulus_GPa": 15.3}, "structure": {"cell": {"a": 5.103, "b": 5.169, "c": 5.459, "alpha": 63.91, "beta": 64.58, "gamma": 61.88}, "sites": [["Zn", "1a", 0, 0, 0], ["Nb", "1h", 0.5, 0.5, 0.5], ["F", "2i", 0.1434, 0.3682, 0.7448], ["F", "2i", 0.2515, 0.8767, 0.2556], ["F", "2i", 0.363, 0.7434, 0.7594]], "relaxed_in": "r²SCAN", "starting_structure": "a calculated one from the Alexandria database"}, "ground_state": {"method": "r²SCAN", "program": "dft", "energy_above_hull_meV_per_atom": 20, "band_gap_eV": 0.63, "magnetic_order": "ferromagnetic", "kind_of_order_is_decided_in_this_method": false}, "notes_on_the_results": {"notes": ["With 2% less and more volume (steps of 0.02 in ln V), and the shape and atoms relaxed, in the same magnetic order, the pressure changes by +0.34 and −0.27 GPa, which is a bulk modulus of 15.3 GPa. Each 1% of volume changes a by 0.60%, b by 0.54% and c by 0.07%, and the angles too.", "The r²SCAN gap changes by −30 meV when squeezed and by +33 meV when stretched, so dE/d ln V is 1.56 eV and dE/dP is −101.8 meV per GPa.", "The least direct gap changes by −7 meV when squeezed and by +13 meV when stretched, so its dE/d ln V is 0.50 eV and its dE/dP is −32.8 meV per GPa. The two sides differ, so that slope is rough.", "The integral of the spin density's size, which is 0.13 μB per atom, changes by −0.05% when squeezed and by +0.06% when stretched, so d ln m/d ln V is 0.03. The net moment doesn't change.", "A slope of under 1 eV in the volume is within the method's error, so even its sign is unsure.", "The remaining notes are on the crystal's structure and ground state.", "The crystal's relaxation began in space group R-3 with 8 atoms in the primitive cell, and didn't keep that symmetry.", "The magnetic order is undecided, since the lowest states are too close to rank with confidence.", "Without a U, the gap in r²SCAN of a compound with moments on an open d shell can be several times too narrow."]}, "run_times": {"this_property": ["r²SCAN relaxation in a fixed cell, 11 runs (8 atoms, 392 k-points, spin-polarised): from 17 s (1 step) to 77 s (6 steps) on 16 vCPUs, summing to 6.8 min.", "r²SCAN single point with band energies, 3 runs (8 atoms, 392 k-points, bands at 125 k-points, spin-polarised): 11 to 23 s each on 16 vCPUs (AMD EPYC), summing to 48 s.", "Together these used 2.0 vCPU-hours."]}}